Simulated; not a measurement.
{"formula": "Ti4GaSn", "space_group": "P-6m2", "property": "magnetic ground state among collinear orders", "method": {"name": "r²SCAN", "program": "dft", "known_error": "On metals with no moment on V to Ni or in an f shell in our tests, it told rightly whether a magnet has a net moment or is an antiferromagnet in 4 of 7, gave moments to 7 of 18 that have no magnetic order, and made weak magnets' moments several times too large. Its competing phases and elements may have used any of our builds. Put on one zero, their energies agreed within 0.13 meV per atom in nine of ten, but about one magnetic run in fifty ended in another state."}, "notes": ["The moments are spins alone, and a site's is that within a sphere whose radius is about 0.4 of its atom's shortest bond.", "A label such as Ti1 counts that element's sites, in the structure's order.", "The values with spin–orbit coupling rest on a further run, with no atom moved and the spins started along c. All the others leave it out."], "caution": "Some of these results are doubtful; see the notes after them.", "structure": {"cell": {"a": 4.631, "c": 5.549}, "sites": [["Ti", "1a", 0, 0, 0], ["Ti", "1d", "1/3", "2/3", 0.5], ["Ti", "2i", "2/3", "1/3", 0.2503], ["Ga", "1b", 0, 0, 0.5], ["Sn", "1c", "1/3", "2/3", 0]], "relaxed_in": "r²SCAN", "starting_structure": "a calculated one from the Open Quantum Materials Database"}, "values": {"magnetic_order": "ferrimagnetic", "kind_of_order_is_decided_in_this_method": true, "net_moment_μB_per_formula_unit": 0.86, "magnetisation_T": 0.098, "site_moments_μB": {"Ti1": -0.39, "Ti2": 0.38, "Ti3": 0.35}, "spin_polarisation_at_fermi_level_percent": -37, "with_spin_orbit": {"sizes_of_spin_moments_μB": {"Ti": 0.37}, "net_spin_moment_μB_per_formula_unit": 0.82}, "without_it_on_the_same_k_points": {"sizes_of_spin_moments_μB": {"Ti": 0.37}, "net_spin_moment_μB_per_formula_unit": 0.82}, "list_of_orders": [{"order": "the ground state's order (spins opposed in all of the Ti1–Ti3 pairs at 3.01 Å and none of the Ti3–Ti3 pairs at 4.63 Å)", "energy_meV_per_magnetic_atom": 0}, {"order": "spins opposed in 2/3 of the Ti3–Ti3 pairs at 4.63 Å (0.3 μB on only half of the Ti)", "energy_meV_per_magnetic_atom": 4.7}, {"order": "no moments", "energy_meV_per_magnetic_atom": 6.8}]}, "ground_state": {"method": "r²SCAN", "program": "dft", "energy_above_hull_meV_per_atom": 41}, "notes_on_the_results": {"notes": ["By their coarse meshes of k-points, the list's energies can be several meV off.", "The polarisation is averaged over about 0.1 eV, and is negative since it favours the minority spin.", "Spins are parallel out to 2.77 Å, and opposed in all of the Ti1–Ti3 pairs at 3.01 Å and in all of the Ti1–Ti2 pairs at 3.85 Å. DFT often gives a metal weak moments that the real one lacks, so this one's may not be real.", "This is the lowest state found from 12 collinear starts. The list's distances and energies, per Ti, are from rougher runs with fewer k-points, on the structure relaxed from parallel spins. Some spins of a parallel start turned over by themselves, so there is no relaxed parallel state to compare with."]}}